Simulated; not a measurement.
{"formula": "Sc2W4Al3C3", "space_group": "C2/c", "property": "plasma frequency and Fermi velocity", "method": {"name": "r²SCAN", "program": "The DFT code and BoltzTraP2 26.3.1", "known_error": "In our tests on 28 metals, its plasma frequencies missed the measured ones by 13% in the median and were mostly too high, most of all in the magnets Fe and FeSn, at 1.7 and 2.6 times the measured."}, "notes": ["BoltzTraP2 interpolated the bands from 3589 irreducible k-points. The sums over the Fermi surface are at 300 K, without spin–orbit coupling. The plasma frequency is Drude's, unscreened. All electrons are taken to have one mean free path λ, which isn't calculated. Correlations that make electrons heavier are left out."], "values": {"plasma_frequency_eV": 2.17, "rms_fermi_velocity_1e5_m_per_s": 2.19, "resistivity_times_mean_free_path_1e-16_ohm_m2": 24.6, "lowest_plasma_frequency_eV": 2.03, "highest_plasma_frequency_eV": 2.31, "resistivity_times_mean_free_path_along_best_axis_1e-16_ohm_m2": 21.6, "resistivity_times_mean_free_path_along_worst_axis_1e-16_ohm_m2": 27.6}, "structure": {"cell": {"a": 9.296, "b": 5.375, "c": 13.955, "beta": 103.47}, "sites": [["Sc", "8f", 0.0411, 0.0806, 0.8881], ["W", "8f", 0.11, 0.4045, 0.0796], ["W", "8f", 0.2286, 0.4222, 0.4206], ["Al", "4e", 0, 0.4288, 0.25], ["Al", "8f", 0.2421, 0.1542, 0.2516], ["C", "4c", 0.25, 0.25, 0], ["C", "8f", 0.0841, 0.2516, 0.4999]], "relaxed_in": "r²SCAN", "starting_structure": "a calculated one from the Open Quantum Materials Database"}, "ground_state": {"method": "r²SCAN", "program": "dft", "energy_above_hull_meV_per_atom": 0, "magnetic_order": "none"}, "notes_on_the_results": {"notes": ["The plasma frequency is 2.31 eV at 11° from the normal to the ab plane, 2.15 along b and 2.03 at 11° from a, with a root mean square of 2.17. On their own k-mesh, these sums have 0.53 states per eV and atom at the Fermi level.", "The resistivity times λ is 21.6 × 10⁻¹⁶ Ω m² at 7° from the normal to the ab plane, 25.3 along b and 27.6 at 7° from a, with a harmonic mean of 24.6."]}, "run_times": {"this_property": ["r²SCAN single point with band energies, 13 runs (24 atoms, 144 k-points): from 21 s (bands at 70 k-points) to 80 s (bands at 468 k-points) on 16 vCPUs, summing to 12 min.", "BoltzTraP2, band interpolation and Boltzmann transport, 4 runs (24 atoms): from 3 s (9 bands, 70 irreducible k-points) to 8 s (10 bands, 1,214 irreducible k-points) on 4 vCPUs (AMD EPYC), summing to 19 s.", "BoltzTraP2, band interpolation and Boltzmann transport (24 atoms, 10 bands, 3,589 irreducible k-points): 49 s on 32 vCPUs (AMD EPYC).", "Together these used 3.8 vCPU-hours."]}}